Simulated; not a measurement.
{"formula": "Na2MnHf2Te6", "space_group": "C2/m", "property": "refractive index and optical absorption", "method": {"name": "r²SCAN+rVV10 by independent particles, moved to HSE06's gap, without excitons, local fields, phonons or spin–orbit coupling", "program": "dft", "known_error": "In our test on PbTe, whose gap spin–orbit coupling nearly closes, this method falsely made it a solar cell of 28% efficiency."}, "notes": ["In a magnet one shift for all transitions is crude, and those within an ion's own shell, which colour many such crystals, are missing. If p, d or f levels of Te form a band edge, spin–orbit coupling mixes them, which can brighten a weak or forbidden transition, though not one that parity forbids, and can shrink the spread between polarisations.", "Spin–orbit coupling, which is left out, narrows the band gap by an estimated 0.31 eV, and may move the onsets by as much. A solar cell's efficiency could be far from this one.", "The onsets share the error of HSE06's gap. In our tests on eight chalcogenides of divalent manganese, HSE06 missed the measured gap by 0.3 eV on average, and was about 1 eV too narrow in the one oxide.", "The remaining notes are on the crystal's structure and ground state.", "Without a U, the gap in r²SCAN+rVV10 of a compound with moments on an open d shell can be several times too narrow.", "With spin–orbit coupling a gap in r²SCAN+rVV10 is usually too narrow, so it needn't be nearer the real one than the gap without.", "r²SCAN+rVV10 can choose the wrong magnetic order, or give one to a crystal that really has none."], "caution": "Some of these results are doubtful; see the notes after them.", "values": {"refractive_index_at_long_wavelengths": 3.16, "electronic_permittivity": 10.0, "refractive_index_at_589_nm": 3.19, "refractive_index_at_589_nm_by_polarisation": {"along a": 3.04, "along b": 3.31, "perpendicular to the ab plane": 3.37}, "birefringence_at_long_wavelengths": 0.61, "birefringence_at_589_nm": 0.329, "abbe_number": null, "onset_of_direct_absorption_at_1_per_μm_eV": 1.29, "onset_above_band_gap_eV": 0.27, "onset_of_direct_absorption_at_10_per_μm_eV": 1.61, "direct_absorption_at_589_nm_per_μm": 22, "efficiency_of_an_ideal_solar_cell_0.5_μm_thick_by_direct_absorption_percent": 25.2}, "structure": {"cell": {"a": 7.119, "b": 12.391, "c": 7.841, "beta": 107.79}, "sites": [["Na", "4g", 0, 0.1647, 0], ["Mn", "2c", 0, 0, 0.5], ["Hf", "4h", 0, 0.3316, 0.5], ["Te", "4i", 0.2649, 0, 0.2796], ["Te", "8j", 0.2442, 0.1669, 0.723]], "relaxed_in": "r²SCAN+rVV10", "starting_structure": "a calculated one from the Alexandria database"}, "ground_state": {"method": "r²SCAN+rVV10", "program": "dft", "energy_above_hull_meV_per_atom": 24, "magnetic_order": "antiferromagnetic"}, "notes_on_the_results": {"notes": ["Spin–orbit coupling takes much of r²SCAN+rVV10's gap, so this spectrum, which lacks it, may be far from the real one.", "Every transition is moved up by 0.33 eV, which makes the least direct gap 1.12 eV, as in HSE06. The band gap in HSE06 is 1.02 eV, and without phonons nothing is absorbed between the two.", "The transition across r²SCAN+rVV10's least direct gap is weak: its Kane energy 2|p|²/m is 0.10 eV, as a mean over polarisations. That is summed over the 2 transitions within about 0.03 eV of the lowest. The first transition at that point whose mean Kane energy is 1 eV or more lies 0.71 eV higher.", "Some polarisation reaches 1 per μm at 1.24 eV, and at 1.55 eV all of them do, a spread of 0.32 eV. The first polarisation lies along b and the last nearly perpendicular to the ab plane, 90° apart.", "Up to 8 eV, the mean ε₂, smoothed by 0.1 eV, has peaks of 10 at 1.8 eV, 11 at 2.7 eV and 8.6 at 5.3 eV.", "Light of 589 nm lies above the direct gap, so the index there is the real part of a complex one, which we haven't tested and which can change fast with the wavelength. The mean index rises by 0.1673 from 656 to 486 nm, for an Abbe number of 13.1, which doesn't count, since the crystal absorbs at or near those wavelengths.", "Sunlight (AM1.5G) offers 47.0 mA/cm² above the band gap of 1.02 eV, of which a film 500 nm thick on a mirror, with no reflection at its front, absorbs 37.7 by direct transitions. With only the radiative loss of a perfect absorber with that gap, a film's efficiency would be 25.2%.", "The remaining notes are on the crystal's structure and ground state.", "The ground state's band edges weren't searched for again with spin–orbit coupling, so its gap with that may be too wide."]}, "run_times": {"this_property": ["HSE06 single point with band energies, 2 runs (22 atoms, 12 k-points, bands at 5 k-points, spin-polarised): 2.1 to 2.4 min each on 32 vCPUs (Intel Xeon).", "PBEsol+U single point, 2 runs (22 atoms, 4 k-points, spin-polarised): 13 to 16 s each on 4 vCPUs (Intel Xeon).", "PBEsol+U search for the lowest filling of the orbitals (22 atoms, 4 k-points, spin-polarised, light settings): 17 s on 4 vCPUs (Intel Xeon).", "r²SCAN+rVV10 single point with independent-particle optics (22 atoms, 80 k-points, 20-point k-mesh for the optics, 326 bands, k·p interpolation between the k-points, spin-polarised): 4.1 min on 16 vCPUs (Intel Xeon).", "r²SCAN+rVV10 single point with independent-particle optics (22 atoms, 80 k-points, 1 k-point for the optics, 65 empty bands, spin-polarised): 98 s on 16 vCPUs (Intel Xeon).", "Together these used 3.9 vCPU-hours."]}}